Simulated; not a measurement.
{"formula": "Ge2ON2", "space_group": "Cmc2_1", "property": "vacancy", "of": {"defect": "O vacancy", "charge": 0}, "method": {"name": "r²SCAN supercell, relaxed in a fixed cell", "program": "our DFT code", "known_error": "In 25 pure metals the vacancy's energy was 0.3 eV from the measured one on average and up to 1.1 eV off, and O's in twelve oxides 0.8 eV and up to 1.9; no alloy or metallic compound was checked, and of magnetic compounds only two oxides, whose O vacancies were 0.3 and 0.9 eV too high."}, "notes": ["It is in a supercell of 80 atoms that repeats every 11.0 Å.", "In the compound the chemical potential of O is at most its element's, and wherever it is lower, the vacancy costs less by as much.", "Only the neutral defect was calculated, though in a crystal with a gap a charged one may cost less.", "The remaining notes are on the crystal's structure and ground state.", "The gap in r²SCAN is typically 20 to 30% too narrow, by our tests."], "caution": "The crystal's structure or ground state is in some doubt; see the notes after the results.", "values": {"formation_energy_with_its_atom_put_in_its_element_eV": 3.54, "the_same_with_no_atom_moved_eV": 4.3, "element_as": "O₂ molecules", "change_of_net_moment_muB": 0.0}, "structure": {"cell": {"a": 9.33, "b": 5.775, "c": 5.124}, "sites": [["Ge", "8b", 0.1751, 0.1542, 0], ["O", "4a", 0, 0.2404, 0.0817], ["N", "8b", 0.2083, 0.1283, 0.6508]], "relaxed_in": "r²SCAN", "starting_structure": "a measured one from the Crystallography Open Database"}, "ground_state": {"method": "r²SCAN", "program": "our DFT code", "energy_above_hull_meV_per_atom": 4, "magnetic_order": "none"}, "notes_on_the_results": {"notes": ["Relaxing moves the nearest atoms: 2 Ge by 0.25 Å inwards. The only distance that shortens by 0.4 Å or more, to under 3.6 Å, is Ge–Ge, from 3.27 to 2.70 Å.", "The crystal's gap in r²SCAN is 3.39 eV, and the vacancy leaves no level deep in it, and no free electrons or holes. Its filled levels lie up to about 0.1 eV above the valence band, so any electrons that it frees lie there or lower.", "A learned potential (PET-OMat) gave DFT its first guess, and found no other low minimum by pushing the atoms around this vacancy.", "The remaining notes are on the crystal's structure and ground state.", "Only estimates put some other structures of this formula higher, so one may still be lower. They rest partly on a stored DFT result in VASP's r²SCAN, shifted by a fit to the scale of our DFT code's r²SCAN, and partly on structures that a learned potential relaxed, and DFT didn't."]}, "run_times": {"this_property": ["The learned potential PET-OMat, relaxations of a supercell with a vacancy (79 atoms, 1 defect position): 43 s on 16 vCPUs (Intel Xeon).", "Our DFT code, r²SCAN relaxation in a fixed cell, 2 runs (4 k-points, 5 steps): 20 s (79 atoms) and 22 s (80 atoms) on 16 vCPUs (Intel Xeon).", "Our DFT code, r²SCAN single point, 3 runs (79 atoms): from 15 s (16 k-points) to 44 s (4 k-points, spin-polarised) on 16 vCPUs, summing to 1.7 min.", "Our DFT code, r²SCAN single point, 3 runs: from 4 s (10 atoms, 32 k-points) to 69 s (79 atoms, 4 k-points) on 4 vCPUs (Intel Xeon), summing to 90 s.", "Together these used 56 vCPU-minutes.", "Its runs, timed or not, include those on the perfect crystal, but not any shared ones behind its element's energy."]}}